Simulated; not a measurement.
{"formula": "Mn3(P2O7)2", "space_group": "P-1", "property": "electric field gradients and quadrupole couplings", "method": {"name": "r²SCAN+U (U = 1.7 eV on Mn)", "program": "dft", "known_error": "In our tests on 74 crystals, none a known magnet or with a U, 83 quadrupole couplings lay typically 10% from the measured ones, but small ones can be far off, and in four salts with nearly degenerate d orbitals Fe's Mössbauer splittings were mostly 1.6 to 3 times too large."}, "notes": ["The gradients are for atoms at rest. Vzz is the tensor's principal value of largest size. A coupling is the size of eQVzz/h, for the isotope's tabulated quadrupole moment Q (Stone, IAEA, INDC(NDS)-0833, 2021). A site's number counts its element's sites in the structure's order.", "The gradients are those of the magnetic state, whose order, uneven filling of the orbitals or slight distortion can give a site a gradient or an asymmetry that the structure's symmetry forbids. Where it makes a site's atoms differ, the largest is given. An NQR line leaves out the hyperfine field of that order, which would split it.", "The remaining notes are on the crystal's structure and ground state.", "In our tests on oxides, the gap in r²SCAN with a U missed measured ones by 0.5 eV on average, and was about as often too wide as too narrow.", "r²SCAN+U can choose the wrong magnetic order, or give one to a crystal that really has none."], "caution": "Some of these results are doubtful; see the notes after them.", "values": {"sites": {"Mn1": {"Vzz_1e21_V_per_m2": 7.77, "asymmetry": 0.23, "Vzz_axis": "at 88° to its shortest bond (to O)", "isotope": "55Mn", "quadrupole_coupling_size_MHz": 62.0, "highest_NQR_line_MHz": 18.4}, "Mn2": {"Vzz_1e21_V_per_m2": -0.92, "asymmetry": 0.5, "Vzz_axis": "at 79° to its shortest bond (to O)", "isotope": "55Mn", "quadrupole_coupling_size_MHz": 7.37, "highest_NQR_line_MHz": 2.12}, "P1": {"Vzz_1e21_V_per_m2": 5.69, "asymmetry": 0.76}, "P2": {"Vzz_1e21_V_per_m2": 6.26, "asymmetry": 0.29}, "O1": {"Vzz_1e21_V_per_m2": 10.7, "asymmetry": 0.57, "isotope": "17O", "quadrupole_coupling_size_MHz": 6.64, "highest_NQR_line_MHz": 1.89}, "O2": {"Vzz_1e21_V_per_m2": -8.15, "asymmetry": 0.93, "isotope": "17O", "quadrupole_coupling_size_MHz": 5.04, "highest_NQR_line_MHz": 1.35}, "O3": {"Vzz_1e21_V_per_m2": 13.5, "asymmetry": 0.34, "isotope": "17O", "quadrupole_coupling_size_MHz": 8.34, "highest_NQR_line_MHz": 2.45}, "O4": {"Vzz_1e21_V_per_m2": 10.9, "asymmetry": 0.05, "isotope": "17O", "quadrupole_coupling_size_MHz": 6.72, "highest_NQR_line_MHz": 2.02}, "O5": {"Vzz_1e21_V_per_m2": 10.2, "asymmetry": 0.33, "isotope": "17O", "quadrupole_coupling_size_MHz": 6.3, "highest_NQR_line_MHz": 1.85}, "O6": {"Vzz_1e21_V_per_m2": 9.06, "asymmetry": 0.51, "isotope": "17O", "quadrupole_coupling_size_MHz": 5.61, "highest_NQR_line_MHz": 1.61}, "O7": {"Vzz_1e21_V_per_m2": 8.69, "asymmetry": 0.43, "isotope": "17O", "quadrupole_coupling_size_MHz": 5.38, "highest_NQR_line_MHz": 1.56}}}, "structure": {"cell": {"a": 5.995, "b": 6.58, "c": 7.564, "alpha": 79.73, "beta": 73.62, "gamma": 74.79}, "sites": [["Mn", "1a", 0, 0, 0], ["Mn", "2i", 0.2467, 0.4675, 0.3378], ["P", "2i", 0.212, 0.6982, 0.6875], ["P", "2i", 0.3661, 0.3031, 0.9309], ["O", "2i", 0.061, 0.9019, 0.7644], ["O", "2i", 0.0811, 0.6141, 0.5734], ["O", "2i", 0.2161, 0.5353, 0.8713], ["O", "2i", 0.2458, 0.1468, 0.8872], ["O", "2i", 0.3367, 0.2964, 0.1358], ["O", "2i", 0.3771, 0.7165, 0.18], ["O", "2i", 0.46, 0.7008, 0.5747]], "relaxed_in": "r²SCAN+U (U = 1.7 eV on Mn)", "starting_structure": "a calculated one from the Materials Project"}, "ground_state": {"method": "r²SCAN+U", "program": "dft", "energy_above_hull_meV_per_atom": 60, "magnetic_order": "ferromagnetic", "kind_of_order_is_decided_in_this_method": false}, "notes_on_the_results": {"notes": ["By Löwdin's projections, Mn1's d orbitals hold 4.94 electrons, and dxy + dx²−y² − (dxz + dyz)/2 − dz² is −0.31, with z along the axis of Vzz; Mn2's d orbitals hold 5.06 electrons, and dxy + dx²−y² − (dxz + dyz)/2 − dz² is −0.04, with z along the axis of Vzz. These counts move charge from anions to cations, so they compare only between sites with like neighbours, and to about 0.03 electron. A positive imbalance makes Vzz more positive, but uneven p orbitals, which aren't counted, often outweigh it.", "Where the asymmetry is near 1, Vzz's sign and axis say little.", "The remaining notes are on the crystal's structure and ground state.", "Another structure of this formula, one from the Materials Project in space group P2_1/c, lies 36 meV per atom below the crystal.", "The magnetic order is undecided, since the lowest states are too close to rank with confidence.", "The gap depends on the order: in r²SCAN+U and on the same k-points, another state, with opposed spins and no net moment, has a gap of 0.27 eV.", "The electrons with a U may settle in several states, and this is the lowest that a search found in this cell."]}, "run_times": {"this_property": ["r²SCAN+U single point with electric field gradients, 2 runs (21 atoms, spin-polarised): 85 s (336 k-points) and 3.8 min (770 k-points) on 16 vCPUs (AMD EPYC).", "r²SCAN+U single point (21 atoms, 384 k-points, spin-polarised): 2.5 min on 16 vCPUs (AMD EPYC).", "Together these used 2.1 vCPU-hours."]}}